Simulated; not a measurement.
{"formula": "C20H22N2O", "space_group": "P1", "property": "band gap", "method": {"name": "HSE06, without phonons or spin–orbit coupling, but for the values that name the coupling", "program": "dft", "known_error": "In our tests on crystals of molecules or rare-gas atoms, HSE06's gap was 2 to 4.6 eV narrower than our G₀W₀'s and 3.8 narrower than one measured band gap, though 0.3 above one edge of absorption."}, "notes": ["Coordinates of k are in the reciprocal axes of the conventional cell."], "structure": {"cell": {"a": 5.823, "b": 6.422, "c": 11.841, "alpha": 80.54, "beta": 80.07, "gamma": 69.21}, "sites": [["C", "1a", 0, 0, 0], ["C", "1a", 0.0271, 0.4253, 0.3346], ["C", "1a", 0.0981, 0.2697, 0.4297], ["C", "1a", 0.1302, 0.7636, 0.7685], ["C", "1a", 0.1901, 0.5872, 0.7017], ["C", "1a", 0.2745, 0.9019, 0.7467], ["C", "1a", 0.3936, 0.5465, 0.6172], ["C", "1a", 0.4777, 0.862, 0.6616], ["C", "1a", 0.5395, 0.683, 0.5972], ["C", "1a", 0.541, 0.3498, 0.9655], ["C", "1a", 0.5976, 0.8314, 0.2183], ["C", "1a", 0.6831, 0.1975, 0.8733], ["C", "1a", 0.707, 0.2795, 0.3218], ["C", "1a", 0.7106, 0.3707, 0.042], ["C", "1a", 0.7567, 0.605, 0.1772], ["C", "1a", 0.78, 0.1221, 0.4159], ["C", "1a", 0.8306, 0.4315, 0.2798], ["C", "1a", 0.9359, 0.2053, 0.0504], ["C", "1a", 0.9223, 0.7891, 0.8671], ["C", "1a", 0.9755, 0.1163, 0.4706], ["H", "1a", 0.0569, 0.2046, 0.1103], ["H", "1a", 0.0771, 0.4797, 0.7169], ["H", "1a", 0.1256, 0.5427, 0.3019], ["H", "1a", 0.2515, 0.2659, 0.4712], ["H", "1a", 0.2302, 0.0394, 0.7981], ["H", "1a", 0.4413, 0.4075, 0.5667], ["H", "1a", 0.43, 0.8193, 0.273], ["H", "1a", 0.4035, 0.2835, 0.0192], ["H", "1a", 0.4374, 0.5153, 0.926], ["H", "1a", 0.457, 0.6668, 0.0825], ["H", "1a", 0.5444, 0.9569, 0.1447], ["H", "1a", 0.5894, 0.9703, 0.6466], ["H", "1a", 0.5563, 0.2812, 0.2788], ["H", "1a", 0.5547, 0.156, 0.8313], ["H", "1a", 0.6996, 0.6481, 0.532], ["H", "1a", 0.7026, 0.886, 0.2678], ["H", "1a", 0.6839, 0.0027, 0.4459], ["H", "1a", 0.7835, 0.2848, 0.8063], ["H", "1a", 0.7569, 0.7838, 0.8374], ["H", "1a", 0.9277, 0.6221, 0.1272], ["H", "1a", 0.98, 0.6443, 0.9316], ["H", "1a", 1.034, -0.0073, 0.5435], ["O", "1a", 0.179, 0.8305, 0.0258], ["N", "1a", 0.6204, 0.5482, 0.1021], ["N", "1a", 0.8533, 0.9898, 0.9234]], "relaxed_in": "r²SCAN+rVV10", "starting_structure": "a measured one from the Crystallography Open Database"}, "values": {"band_gap_eV": 4.31, "gap_type": "direct", "valence_top_at": "zone-boundary point k = (0.5, 0, 0)", "conduction_bottom_at": "zone-boundary point k = (0.5, 0, 0)", "least_direct_gap_eV": 4.31, "band_gap_with_spin_orbit_eV": 4.31}, "ground_state": {"method": "r²SCAN+rVV10", "program": "dft", "energy_above_hull_meV_per_atom": 141, "band_gap_eV": 3.48, "magnetic_order": "none"}, "notes_on_the_results": {"notes": ["Spin–orbit coupling doesn't change the gap in r²SCAN on this structure, and so is taken not to change HSE06's.", "The remaining notes are on the crystal's structure and ground state.", "Its volume ends 7% smaller than in the measured structure from which it began. The calculation leaves out thermal and zero-point expansion."]}, "run_times": {"this_property": ["HSE06 single point with band energies (45 atoms, 18 k-points, bands at 7 k-points): 21 s on 16 vCPUs (AMD EPYC).", "r²SCAN single point, 2 runs (45 atoms): 8 s (24 k-points) and 21 s (112 k-points) on 16 vCPUs (AMD EPYC).", "r²SCAN single point with band energies, 3 runs (45 atoms, 24 k-points): from 12 s (bands at 15 k-points) to 21 s (bands at 113 k-points) on 16 vCPUs (AMD EPYC), summing to 47 s.", "r²SCAN+SOC single point with band energies (45 atoms, 24 k-points, with a search for the band edges over many further k-points): 1.8 min on 16 vCPUs (AMD EPYC).", "Together these used 54 vCPU-minutes.", "Of these, the runs added for a study of the band edges with spin–orbit coupling (methods run: r²SCAN, r²SCAN+SOC) used 49 vCPU-minutes.", "A calculation may also rest on runs that weren't added for it."]}}